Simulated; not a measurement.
{"material": "amorphous SiO₂/largely crystalline HfO₂ with an oxide layer of La", "family": "dipole layers between amorphous silica and largely crystalline hafnia", "design": {"dopant": "La", "codopant": null, "share": 50}, "added_cations_1e14_per_cm2": {"La": 7.26}, "method": "Learned potentials made this structure. NEP89 quenched the two films, and PET-MAD relaxed them, and then, with every mass set to 25 u, melted the middle of the stack at 5000 K, held it at 3200 K for 4.5 ps, cooled it to 1400 K in 9 ps and then to 100 K, and relaxed it. r²SCAN at 500 eV (PAW, Γ point, dipole correction) then relaxed it for up to 12 steps, towards 0.12 eV/Å. Atoms tagged 0 stayed where the potentials put them, and those tagged 2 moved as one body. The undoped stacks' and crystalline oxides' values were calculated beforehand in the DFT code, with the same PAW files. A threshold shift is the vacuum step of a blank, which is the same stack with a layer of HfO₂, less this stack's.", "check_against_measurements": "This method missed its check: for six elements, differences between mean shifts were 0.32 V off, where 0.25 was allowed and predicting no change gives 0.44. That supports a large change's direction, and not its size. The other quantities are unchecked.", "limits": "There is no silicon channel, gate metal or fixed charge, and the layer was put at the interface by hand. The potentials have no explicit long-range electrostatics. PET-MAD's energies favour large dipoles more than r²SCAN's do, so it probably exaggerates differences between layers. The slab's free faces can set its gap. The melt's height is fixed by an assumed volume for each oxide, which the added thickness mostly repeats.", "note": "This is one small glass. Its step scatters from glass to glass by 0.6 to 1.2 V, depending on the layer, so only the mean of many is a prediction. A state's shares are as the DFT code divides it among the atoms, and another division would give other shares.", "zero_of_the_shifts": "The blank only adds HfO₂ to HfO₂, which should shift nothing, yet its vacuum step lies 0.26 ± 0.05 V from that of the stack with no layer, for an unknown cause. So the zero of these shifts is unsure by about that much, and those from the blank were mostly more negative than the measured ones.", "threshold_shift_of_all_cells_V": {"mean": -0.573, "standard_error": 0.06, "cells": 127, "mean_from_the_stack_with_no_layer": -0.309}, "r2SCAN": {"vacuum_step_hafnia_less_silica_eV": -0.99, "slab_gap_eV": 3.892, "highest_filled_state_shares": {"Si": 0.0, "O": 0.96, "Hf": 0.04, "La": 0.0}, "lowest_empty_state_shares": {"Si": 0.0, "O": 0.36, "Hf": 0.44, "La": 0.19}, "threshold_shift_V": -0.251, "largest_force_left_eV_per_angstrom": 0.101, "dopants": {"La": {"effective_coordination_number": 5.17, "oxygen_bond_angstrom": 2.403, "share_of_its_oxygens_on_Si": 0.48, "share_of_its_oxygens_on_Hf": 0.61}}, "Si_O_Si_bridges": 41, "oxygens_on_one_Si": 14, "O_O_bonds": 0}, "structure_from_the_learned_potentials": {"cell_angstrom": [10.5, 10.5, 30.0], "elements": "Si Si O O O O Si Si O Si Si Si O O Si O O O O O Si Si Si O Si Si O O Si Si O Si O O O O O Si Si O O O O O O O O O O O Si O Si O O O Si O O O Si O O O O O O O O Si Si O O O O O Hf Hf Hf O O O Hf O O O O O Hf O Hf O Hf O O O O Hf O O Hf O Hf Hf Hf O O Hf Hf O Hf O O O O O Hf O O O O O Hf Hf Hf O Hf O Hf O O O O O O Hf O O O O O Hf O Hf La O La O O La La O O O O La O La La O O La O O", "tags": "11101110100010000010101010011111000100001110011001001010010111100110010111211111121212222121212112221222111211222212111221212112221111222222112111111111111111111111", "positions_angstrom": [[5.433, 0.481, 12.898], [8.412, 0.723, 9.427], [2.228, 5.793, 9.873], [2.651, 1.291, 7.47], [10.142, 8.759, 13.693], [1.748, 9.293, 15.42], [5.934, 7.65, 11.343], [8.625, 1.405, 6.36], [5.064, 9.728, 13.923], [2.862, 2.906, 7.4], [1.826, 6.92, 8.753], [10.411, 3.842, 6.311], [5.133, 4.701, 13.438], [6.499, 3.457, 7.634], [7.624, 4.631, 7.678], [4.256, 3.054, 6.479], [7.015, 5.874, 6.854], [8.949, 10.359, 5.938], [7.232, 8.118, 10.492], [7.37, 8.236, 5.812], [0.251, 8.685, 15.201], [3.783, 0.12, 7.508], [2.746, 4.321, 10.214], [3.461, 9.398, 6.476], [5.509, 8.181, 14.286], [7.291, 8.768, 9.018], [8.755, 1.414, 8.004], [9.473, 3.9, 11.243], [0.37, 4.206, 12.038], [8.114, 4.738, 10.828], [9.796, 9.475, 16.312], [5.358, 4.71, 11.833], [2.096, 7.242, 5.607], [6.136, 8.044, 8.128], [7.091, 1.838, 5.874], [9.3, 6.138, 20.287], [9.135, 4.276, 7.224], [0.604, 6.722, 6.094], [6.324, 7.329, 6.665], [3.176, 3.6, 8.859], [0.157, 1.364, 15.13], [4.893, 0.48, 11.384], [8.044, 1.757, 10.682], [7.843, 4.937, 9.242], [9.776, 2.42, 5.729], [6.373, 7.756, 12.942], [1.346, 8.172, 9.586], [1.421, 3.504, 6.894], [3.222, 7.095, 7.93], [8.33, 6.121, 11.592], [3.409, 7.758, 6.452], [8.639, 8.682, 8.059], [10.078, 1.958, 13.768], [4.869, 7.239, 5.943], [4.626, 8.508, 10.995], [10.0, 7.893, 5.83], [8.78, 8.806, 6.411], [2.505, 10.117, 11.419], [7.026, 10.352, 9.266], [6.227, 6.946, 18.427], [8.274, 1.402, 12.224], [6.8, 3.974, 11.548], [1.525, 3.67, 11.043], [5.224, 0.85, 7.283], [3.758, 9.966, 8.968], [0.463, 5.62, 12.787], [4.025, 4.096, 11.186], [0.204, 5.249, 5.474], [0.657, 6.54, 7.712], [3.866, 9.913, 10.611], [5.748, 2.313, 6.762], [9.594, 10.338, 9.996], [3.972, 4.725, 19.103], [3.459, 10.216, 19.691], [7.894, 2.532, 24.521], [0.86, 4.458, 18.733], [3.998, 3.53, 17.571], [7.599, 5.631, 19.429], [2.403, 5.871, 19.115], [5.066, 4.799, 16.127], [4.204, 7.356, 14.672], [2.645, 6.036, 24.514], [5.385, 7.946, 20.12], [10.336, 2.534, 24.464], [1.158, 0.439, 18.043], [7.896, 6.03, 24.516], [2.638, 9.535, 24.518], [10.29, 7.787, 22.507], [9.041, 7.783, 24.093], [0.934, 7.487, 18.63], [6.454, 9.531, 22.993], [0.565, 3.135, 13.32], [9.042, 0.78, 24.096], [2.464, 5.831, 17.02], [7.567, 4.278, 22.704], [6.979, 4.397, 17.893], [6.599, 9.474, 20.929], [3.788, 0.783, 24.094], [5.04, 0.782, 22.509], [7.569, 0.779, 22.707], [9.939, 0.968, 17.071], [5.041, 7.781, 22.507], [3.788, 7.784, 24.09], [3.791, 4.284, 24.095], [8.208, 0.222, 20.56], [3.562, 7.491, 19.509], [1.21, 5.977, 20.862], [1.205, 6.036, 22.987], [4.878, 0.681, 18.614], [8.491, 3.734, 19.827], [6.454, 6.03, 22.992], [7.568, 7.783, 22.705], [5.04, 4.282, 22.51], [10.292, 0.783, 22.508], [6.692, 1.325, 19.716], [10.337, 6.035, 24.461], [10.375, 4.24, 20.432], [0.164, 7.066, 15.5], [1.028, 2.539, 20.82], [2.318, 7.787, 22.699], [2.32, 0.786, 22.702], [0.996, 9.624, 20.787], [6.454, 2.529, 22.994], [7.671, 2.496, 18.276], [1.202, 9.536, 22.988], [7.886, 0.744, 17.05], [1.83, 0.863, 19.872], [10.332, 9.536, 24.463], [1.205, 2.535, 22.99], [2.643, 2.535, 24.519], [7.816, 5.177, 15.197], [3.311, 2.084, 18.844], [3.925, 0.149, 16.85], [5.638, 2.302, 17.402], [5.079, 9.531, 24.461], [9.042, 4.28, 24.091], [5.085, 2.531, 24.467], [5.087, 6.035, 24.467], [7.89, 9.532, 24.526], [2.319, 4.285, 22.704], [6.364, 6.269, 20.842], [6.617, 5.981, 16.596], [10.291, 4.281, 22.505], [10.481, 7.868, 20.321], [2.69, 8.797, 17.621], [4.869, 1.721, 13.774], [8.909, 6.719, 13.598], [9.335, 2.926, 17.062], [5.664, 9.335, 18.518], [6.398, 3.234, 14.773], [2.878, 0.941, 15.064], [8.489, 2.498, 13.549], [8.503, 6.486, 17.617], [9.804, 0.848, 12.564], [5.494, 6.139, 11.104], [3.079, 5.412, 14.807], [8.897, 9.01, 19.729], [0.462, 9.204, 11.299], [7.736, 8.906, 17.483], [7.065, 0.522, 12.826], [9.262, 1.188, 19.164], [10.303, 5.232, 16.854], [6.606, 7.885, 15.507], [2.904, 3.142, 15.894]]}, "structure_after_r2SCAN": {"cell_angstrom": [10.5, 10.5, 30.0], "elements": "Si Si O O O O Si Si O Si Si Si O O Si O O O O O Si Si Si O Si Si O O Si Si O Si O O O O O Si Si O O O O O O O O O O O Si O Si O O O Si O O O Si O O O O O O O O Si Si O O O O O Hf Hf Hf O O O Hf O O O O O Hf O Hf O Hf O O O O Hf O O Hf O Hf Hf Hf O O Hf Hf O Hf O O O O O Hf O O O O O Hf Hf Hf O Hf O Hf O O O O O O Hf O O O O O Hf O Hf La O La O O La La O O O O La O La La O O La O O", "tags": "11101110100010000010101010011111000100001110011001001010010111100110010111211111121212222121212112221222111211222212111221212112221111222222112111111111111111111111", "positions_angstrom": [[5.757, 0.493, 12.689], [8.386, 0.74, 9.425], [2.194, 5.784, 9.853], [2.651, 1.291, 7.47], [10.152, 9.031, 13.452], [1.805, 9.514, 15.089], [5.829, 7.566, 11.219], [8.625, 1.405, 6.36], [5.162, 9.844, 13.725], [2.862, 2.906, 7.4], [1.826, 6.92, 8.753], [10.411, 3.842, 6.311], [5.147, 4.868, 13.309], [6.499, 3.457, 7.634], [7.624, 4.631, 7.678], [4.256, 3.054, 6.479], [7.015, 5.874, 6.854], [8.949, 10.359, 5.938], [7.17, 8.1, 10.474], [7.37, 8.236, 5.812], [0.303, 8.909, 14.942], [3.783, 0.12, 7.508], [2.653, 4.298, 10.2], [3.461, 9.398, 6.476], [5.528, 8.314, 14.168], [7.291, 8.768, 9.018], [8.755, 1.414, 8.004], [9.369, 3.964, 11.22], [0.26, 4.45, 11.908], [7.961, 4.685, 10.82], [9.852, 9.696, 16.05], [5.269, 4.698, 11.711], [2.096, 7.242, 5.607], [6.136, 8.044, 8.128], [7.091, 1.838, 5.874], [9.312, 6.407, 19.972], [9.135, 4.276, 7.224], [0.604, 6.722, 6.094], [6.324, 7.329, 6.665], [3.176, 3.6, 8.859], [0.335, 1.582, 14.949], [5.181, 0.425, 11.193], [8.071, 1.835, 10.622], [7.843, 4.937, 9.242], [9.776, 2.42, 5.729], [6.189, 7.67, 12.818], [1.391, 8.208, 9.565], [1.421, 3.504, 6.894], [3.222, 7.095, 7.93], [7.985, 6.033, 11.652], [3.409, 7.758, 6.452], [8.639, 8.682, 8.059], [10.152, 2.23, 13.669], [4.869, 7.239, 5.943], [4.525, 8.462, 10.934], [10.0, 7.893, 5.83], [8.78, 8.806, 6.411], [2.707, 10.364, 11.479], [7.026, 10.352, 9.266], [6.238, 7.206, 18.114], [8.466, 1.396, 12.117], [6.631, 3.857, 11.388], [1.376, 3.693, 10.989], [5.224, 0.85, 7.283], [3.758, 9.966, 8.968], [0.362, 5.968, 12.376], [3.857, 4.068, 11.259], [0.204, 5.249, 5.474], [0.657, 6.54, 7.712], [3.982, 9.965, 10.587], [5.748, 2.313, 6.762], [9.512, 10.332, 10.075], [3.967, 4.918, 18.847], [3.537, 10.481, 19.444], [7.858, 2.796, 24.162], [0.791, 4.704, 18.394], [3.925, 3.805, 17.238], [7.619, 5.896, 19.125], [2.4, 6.064, 18.785], [5.106, 5.045, 15.927], [4.274, 7.586, 14.825], [2.608, 6.301, 24.155], [5.36, 8.209, 19.777], [10.299, 2.799, 24.104], [1.179, 0.589, 17.824], [7.86, 6.295, 24.156], [2.601, 9.8, 24.159], [10.253, 8.052, 22.148], [9.004, 8.048, 23.734], [1.005, 7.696, 18.254], [6.417, 9.796, 22.634], [0.41, 3.616, 13.367], [9.005, 1.045, 23.736], [2.518, 5.642, 16.713], [7.53, 4.543, 22.345], [7.112, 4.664, 17.544], [6.626, 9.715, 20.557], [3.751, 1.047, 23.734], [5.003, 1.046, 22.15], [7.532, 1.044, 22.348], [9.999, 1.161, 16.83], [5.004, 8.045, 22.147], [3.751, 8.049, 23.731], [3.754, 4.548, 23.736], [8.255, 0.484, 20.257], [3.57, 7.692, 19.118], [1.224, 6.214, 20.51], [1.168, 6.301, 22.628], [4.904, 0.963, 18.294], [8.463, 3.991, 19.558], [6.418, 6.295, 22.633], [7.531, 8.047, 22.346], [5.003, 4.546, 22.151], [10.255, 1.047, 22.148], [6.73, 1.552, 19.398], [10.3, 6.3, 24.101], [10.356, 4.479, 20.096], [0.239, 7.284, 15.188], [1.036, 2.805, 20.486], [2.281, 8.051, 22.34], [2.283, 1.05, 22.343], [1.027, 9.847, 20.462], [6.417, 2.793, 22.634], [7.714, 2.751, 17.988], [1.165, 9.801, 22.629], [7.932, 0.968, 16.803], [1.889, 1.105, 19.602], [10.295, 9.801, 24.104], [1.168, 2.799, 22.631], [2.606, 2.8, 24.16], [7.89, 5.428, 14.952], [3.284, 2.306, 18.485], [3.966, 0.454, 16.501], [5.67, 2.613, 17.141], [5.042, 9.796, 24.102], [9.005, 4.544, 23.732], [5.048, 2.796, 24.108], [5.05, 6.3, 24.107], [7.853, 9.796, 24.167], [2.282, 4.549, 22.345], [6.346, 6.537, 20.502], [6.63, 6.245, 16.31], [10.254, 4.545, 22.146], [10.526, 8.112, 19.935], [2.793, 9.086, 17.298], [5.272, 1.814, 13.468], [8.821, 7.028, 13.38], [9.339, 3.122, 16.714], [5.567, 9.567, 18.125], [6.443, 3.404, 14.688], [3.042, 1.091, 14.58], [8.49, 2.462, 13.475], [8.526, 6.798, 17.344], [10.094, 1.175, 12.382], [5.36, 6.077, 10.867], [3.123, 5.547, 14.507], [8.967, 9.3, 19.38], [0.661, 9.408, 11.243], [7.746, 9.158, 17.229], [7.388, 0.296, 12.636], [9.313, 1.498, 18.9], [10.204, 5.429, 16.506], [6.79, 8.119, 15.216], [3.169, 3.262, 15.361]]}, "run_times": ["melt and quench of 2 cells with the learned potential PET-MAD, 64 runs (164 atoms): 2,375 to 5,383 s each on 4 vCPUs (AMD EPYC, Intel Xeon).", "r²SCAN relaxation, 128 runs (164 atoms): 133 to 978 s each on 16 vCPUs (AMD EPYC, Intel Xeon).", "HSE06 single point, 4 runs (164 atoms): 462 to 799 s each on 16 vCPUs (AMD EPYC, Intel Xeon)."]}